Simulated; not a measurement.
{"formula": "CdInPuCl6", "space_group": "P-31c", "property": "electric field gradients and quadrupole couplings", "method": {"name": "r²SCAN+U (U = 1 eV on Pu)", "program": "dft", "known_error": "In our tests on 74 crystals, none a known magnet or with a U, 83 quadrupole couplings lay typically 10% from the measured ones, but small ones can be far off, and in four salts with nearly degenerate d orbitals Fe's Mössbauer splittings were mostly 1.6 to 3 times too large."}, "notes": ["The gradients are for atoms at rest. Vzz is the tensor's principal value of largest size. A coupling is the size of eQVzz/h, for the isotope's tabulated quadrupole moment Q (Stone, IAEA, INDC(NDS)-0833, 2021).", "Spin–orbit coupling is left out, which can move the gradients at and beside In and Pu. In our tests it moved some heavy elements' by next to nothing, and Bi's in Bi₂Se₃ by over half.", "The remaining notes are on the crystal's structure and ground state.", "With spin–orbit coupling a gap in r²SCAN+U is usually too narrow, so it needn't be nearer the real one than the gap without.", "r²SCAN+U can choose the wrong magnetic order, or give one to a crystal that really has none."], "caution": "The crystal's structure or ground state is in some doubt; see the notes after the results.", "values": {"sites": {"Cd": {"Vzz_1e21_V_per_m2": -0.29, "asymmetry": 0.28}, "In": {"Vzz_1e21_V_per_m2": -0.58, "asymmetry": 0.53, "isotope": "115In", "quadrupole_coupling_size_MHz": 10.9, "highest_NQR_line_MHz": 1.78}, "Pu": {"Vzz_1e21_V_per_m2": null}, "Cl": {"Vzz_1e21_V_per_m2": -6.08, "asymmetry": 0.56, "isotope": "35Cl", "quadrupole_coupling_size_MHz": 12.0, "highest_NQR_line_MHz": 6.31}}}, "structure": {"cell": {"a": 7.016, "c": 13.581}, "sites": [["Cd", "2c", "1/3", "2/3", 0.25], ["In", "2b", 0, 0, 0], ["Pu", "2d", "2/3", "1/3", 0.25], ["Cl", "12i", 0.0106, 0.3726, 0.1385]], "relaxed_in": "r²SCAN+U (U = 1 eV on Pu)", "starting_structure": "a calculated one from the Alexandria database"}, "ground_state": {"method": "r²SCAN+U", "program": "dft", "energy_above_hull_meV_per_atom": 38, "magnetic_order": "ferromagnetic", "kind_of_order_is_decided_in_this_method": false}, "notes_on_the_results": {"notes": ["In 10²¹ V/m², Vzz comes out as +11.2 (asymmetry 0.28) at Pu. That isn't given as a value, since the f shell may be partly filled, and this calculation can't be relied on for which of its orbitals are filled.", "By Löwdin's projections, Cl's p orbital along the axis of Vzz holds 1.89 electrons, and the two across it 1.80 each on average. These counts move charge from anions to cations, so they compare only between sites with like neighbours, and to about 0.03 electron. In our tests an imbalance of under 0.2 electron followed the gradient poorly.", "The gradients are those of the magnetic state, whose order, uneven filling of the orbitals or slight distortion can give a site a gradient or an asymmetry that the structure's symmetry forbids. Where it makes a site's atoms differ, the largest is given. Vzz runs from −6.08 to −5.63 at Cl. An NQR line leaves out the hyperfine field of that order, which would split it.", "The remaining notes are on the crystal's structure and ground state.", "The ground state's moments on plutonium are the spins alone, without the orbital moments that spin–orbit coupling brings. The real moments on plutonium, and their order, may be quite different, or they may vanish.", "The magnetic order is undecided, since the lowest states are too close to rank with confidence. The spins lie 7.0 Å or more apart and hardly couple, so they would be paramagnetic at all but the lowest temperatures.", "An order of the f orbitals strains the crystal by up to 0.3% and shifts atoms by up to 0.02 Å, which is averaged out in the structure that is given.", "The electrons with a U may settle in several states, and this is the lowest that a search found in this cell."]}, "run_times": {"this_property": ["r²SCAN+U single point with electric field gradients (18 atoms, 75 k-points, spin-polarised): 74 s on 16 vCPUs (Intel Xeon).", "r²SCAN+U single point (18 atoms, 75 k-points, spin-polarised): 1.9 min on 16 vCPUs (Intel Xeon).", "Together these used 50 vCPU-minutes."]}}